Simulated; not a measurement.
{"formula": "Mn3IrN", "space_group": "Pm-3m", "property": "plasma frequency and Fermi velocity", "method": {"name": "r²SCAN", "program": "The DFT code and BoltzTraP2 26.3.1", "known_error": "In our tests on 28 metals, its plasma frequencies missed the measured ones by 13% in the median and were mostly too high, most of all in the magnets Fe and FeSn, at 1.7 and 2.6 times the measured."}, "notes": ["BoltzTraP2 interpolated the bands from 168 irreducible k-points. The sums over the Fermi surface are at 300 K, without spin–orbit coupling, averaged over magnetic domains. The plasma frequency is Drude's, unscreened. All electrons are taken to have one mean free path λ, which isn't calculated. Correlations that make electrons heavier are left out.", "These are the figures of the magnetic order that is given, and can change much with that order.", "The remaining notes are on the crystal's structure and ground state.", "r²SCAN can give a metal moments that are too large, or that the real one lacks, and can choose the wrong order.", "r²SCAN's large moments on Mn made several metals' volumes over 5% too large in our tests."], "caution": "The crystal's structure or ground state is in some doubt; see the notes after the results.", "values": {"plasma_frequency_eV": 3.25, "rms_fermi_velocity_1e5_m_per_s": 3.93, "resistivity_times_mean_free_path_1e-16_ohm_m2": 20.8}, "structure": {"cell": {"a": 3.93}, "sites": [["Mn", "3c", 0, 0.5, 0.5], ["Ir", "1a", 0, 0, 0], ["N", "1b", 0.5, 0.5, 0.5]], "relaxed_in": "r²SCAN", "starting_structure": "a measured one from the Crystallography Open Database"}, "ground_state": {"method": "r²SCAN", "program": "dft", "energy_above_hull_meV_per_atom": 2, "magnetic_order": "antiferromagnetic"}, "notes_on_the_results": {"notes": ["The remaining notes are on the crystal's structure and ground state.", "In its magnetic order, a distortion strains the crystal by up to 1.2% and shifts atoms by up to 0.05 Å, which is averaged out in the structure that is given."]}, "run_times": {"this_property": ["r²SCAN single point with band energies, 3 runs (10 atoms, 810 k-points, spin-polarised): from 19 s (bands at 72 k-points) to 61 s (bands at 320 k-points) on 16 vCPUs (AMD EPYC), summing to 1.9 min.", "BoltzTraP2, band interpolation and Boltzmann transport, 2 runs (10 atoms, 8 bands): 4 s (72 irreducible k-points) and 4 s (168 irreducible k-points) on 4 vCPUs (Intel Xeon).", "Together these used 32 vCPU-minutes."]}}